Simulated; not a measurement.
{"formula": "Ba2MnReO6", "space_group": "Fm-3m", "property": "relaxed structure and formation energy", "method": {"name": "r²SCAN", "program": "dft", "known_error": "On oxides and halides in our tests, it missed measured formation enthalpies by 0.07 eV per atom and volumes by 1% on average. Its competing phases and elements may have used any of our builds. Put on one zero, their energies agreed within 0.13 meV per atom in nine of ten, but about one magnetic run in fifty ended in another state."}, "notes": ["A learned potential took the relaxation's first steps, and DFT finished it. No distortion of lower symmetry was looked for, except any that an order of spins or orbitals brings, so the crystal may be unstable against one.", "The values with spin–orbit coupling rest on a further run, with no atom moved and the spins started along c. All the others leave it out.", "The hull is built from a list of measured and predicted phases of these elements, in the same method. Most of those were relaxed by a learned potential and then loosely by DFT, which in a few left the potential's cell as it was.", "In our tests the cohesive energies of 22 transition metals missed by 0.4 eV per atom on average, and a compound carries its elements' errors in proportion.", "The states at the Fermi level are averaged over about 0.1 eV.", "Our list of phases has no other structure of this formula, so none was compared.", "Without a U, r²SCAN can turn an insulating oxide or halide with moments into a metal.", "The magnetic orders were compared without spin–orbit coupling, which is strong on Re, and can change which is lowest.", "r²SCAN can give a metal moments that are too large, or that the real one lacks, and can choose the wrong order."], "caution": "Some of these results are doubtful; see the notes after them.", "structure": {"cell": {"a": 8.164}, "sites": [["Ba", "8c", 0.25, 0.25, 0.25], ["Mn", "4a", 0, 0, 0], ["Re", "4b", 0.5, 0.5, 0.5], ["O", "24e", 0.2645, 0, 0]], "relaxed_in": "r²SCAN", "before_relaxation": {"source": "a calculated one from the Materials Project", "space_group": "Fm-3m", "cell": {"a": 8.289}, "sites": [["Ba", "8c", 0.25, 0.25, 0.25], ["Mn", "4a", 0, 0, 0], ["Re", "4b", 0.5, 0.5, 0.5], ["O", "24e", 0.2649, 0, 0]]}}, "values": {"formation_energy_eV_per_atom": -2.508, "energy_above_hull_meV_per_atom": 0, "cohesive_energy_eV_per_atom": 5.7, "band_gap_eV": 0.0, "states_at_fermi_level_per_eV_per_atom": 0.31, "unenhanced_sommerfeld_coefficient_mJ_per_K2_per_mol_of_atoms": 0.72, "density_g_per_cm3": 7.47, "volume_Å3_per_atom": 13.6, "magnetic_order": "ferrimagnetic", "kind_of_order_is_decided_in_this_method": true, "net_moment_μB_per_formula_unit": 4.0, "formation_energy_with_spin_orbit_eV_per_atom": -2.504, "band_gap_with_spin_orbit_eV": 0.0, "states_at_fermi_level_with_spin_orbit_per_eV_per_atom": 0.29, "dimensions_of_bonding": 3, "is_polar": false, "nearest_neighbours_Å": {"Re–O": 1.92, "Mn–O": 2.16, "Ba–O": 2.89}, "neighbours": {"Ba": "12 O at 2.89 Å [BaO₁₂ cuboctahedron]", "Mn": "6 O at 2.16 Å [MnO₆ octahedron]", "Re": "6 O at 1.92 Å [ReO₆ octahedron]", "O": "1 Re at 1.92 Å, 1 Mn at 2.16 Å (Re–O–Mn 180°) and 4 Ba at 2.89 Å"}, "shortest_distances_of_other_pairs_Å": {"Ba–Mn": 3.54, "Ba–Re": 3.54}, "lowest_mixture_of_other_formulas": [{"formula": "Ba4MnRe2O12", "space_group": "R-3m", "share_of_atoms": 0.633, "formation_energy_eV_per_atom": -2.563, "structure_is_from": "OQMD"}, {"formula": "BaMnO3", "space_group": "P6_3mc", "share_of_atoms": 0.333, "formation_energy_eV_per_atom": -2.62, "structure_is_from": "the Materials Project"}, {"formula": "Re", "share_of_atoms": 0.033}], "energy_above_that_mixture_meV_per_atom": -11}, "measured": ["The measured magnetic order is ferrimagnetic, at low temperature (quoted by Park et al., Journal of Magnetics, 2007).", "The measured Curie temperature is 110 K (quoted by Bocarsly et al., Chemistry of Materials, 2017).", "A real order can be non-collinear, or repeat over a longer distance than any of the few arrangements that are calculated.", "Measured: saturation moment per atom 0.391 μB."], "notes_on_the_results": {"notes": ["Through its 12 O, Ba shares faces with 6 Ba, 4 Mn and 4 Re, and corners with 12 Ba. Through its 6 O, Mn shares faces with 8 Ba, and corners with 6 Re. Through its 6 O, Re shares faces with 8 Ba, and corners with 6 Mn.", "The formation energy is relative to bcc Ba, antiferromagnetic δ-Mn (lower in r²SCAN than its usual form), hcp Re and O₂ molecules.", "The relaxed crystal is itself among the listed phases, one from the Materials Project, and the Materials Project or the COD lists a sample in its space group.", "The Mn ions lie on a symmetry axis and, by a rough count from the net moment, may have their d level partly filled. Uniform strains that split it led to no clearly lower state, but no run started from a Jahn–Teller distortion that alternates from ion to ion. So r²SCAN could have missed a gap that needs such a distortion, or an order of the orbitals or charges."]}, "run_times": {"relaxation_and_ground_state": ["r²SCAN single point, 18 runs (spin-polarised): from 5 s (10 atoms, 4×4×4 k-mesh) to 19 s (20 atoms, 108 k-points, light settings) on 4 vCPUs, summing to 2.6 min.", "r²SCAN single point, 4 runs (spin-polarised): from 11 s (20 atoms, 432 k-points) to 36 s (40 atoms, 216 k-points) on 16 vCPUs, summing to 92 s.", "r²SCAN relaxation, 4 runs (spin-polarised): from 11 s (10 atoms, 7×7×7 k-mesh, 5 steps) to 2.4 min (40 atoms, 100 k-points, 7 steps) on 16 vCPUs, summing to 3.4 min.", "r²SCAN single point with band energies (10 atoms, 864 k-points, bands at 72 k-points, spin-polarised): 6 s on 16 vCPUs (AMD EPYC).", "r²SCAN single point with band energies (10 atoms, 864 k-points, bands at 6 k-points, spin-polarised): 15 s on 4 vCPUs (AMD EPYC).", "r²SCAN single point with density of states (10 atoms, 5×5×5 k-mesh, 10×10×10 k-mesh for the density of states, spin-polarised): 20 s on 4 vCPUs (Intel Xeon).", "r²SCAN+SOC single point with density of states (10 atoms, 5×5×5 k-mesh, 10×10×10 k-mesh for the density of states): 12 s on 16 vCPUs (AMD EPYC).", "Together these used 96 vCPU-minutes."]}}